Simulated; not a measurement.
{"title": "Sc (adatom) + In (top layer) → Sc (top layer) + In (adatom), on InN(10-10), with its path", "sort": "an adatom's exchange into the top layer", "process": "epitaxy on InN from the vapour, or its doping, pretreatment or contamination", "equation": "Sc (adatom) + In (top layer) → Sc (top layer) + In (adatom)", "surface": "InN(10-10): the unreconstructed m-plane. It is clean. Before the step it holds one adatom, in the lowest place that was found outside the top layer. The displaced atom ends wherever the lowest path that was found leaves it, which needn't be its own lowest place.", "series": [{"series": "an adatom's exchange into the top layer, as the dopant changes (its sublattice: cation sites; crystal: InN; face: (10-10); cover: none)", "what_changes": "the dopant", "here": "Sc"}, {"series": "an adatom's exchange into the top layer, as the crystal changes (dopant: Sc; its sublattice: cation sites; face: (10-10); cover: none)", "what_changes": "the crystal", "here": "InN"}, {"series": "an adatom's exchange into the top layer, as the face changes (dopant: Sc; its sublattice: cation sites; crystal: InN; cover: none)", "what_changes": "the face", "here": "(10-10)"}], "method": {"slab": "The slab has 6 atomic layers, and was built at the bulk's r²SCAN+rVV10 lattice constants. Its lowest two layers are held, as is the underside's ending of H. The top's reconstruction and cover were chosen, and weren't tested against others. For this record DFT relaxed all but the 48 held atoms of the slab's 113 (In₄₈ScN₄₈H₁₆), in a periodic cell of 14.15 by 11.41 Å at 90° (1.61 nm²) that is 22.5 Å high.", "dft": "Plane-wave PAW DFT in our DFT code, with a cutoff of 510 eV (around which the plane waves fade out), a 2×2 mesh of k-points shifted from Γ by 0.5 and 0.5 of a step, Gaussian smearing of 0.02 eV and a dipole correction. Structures were converged on r²SCAN+rVV10's own forces, to 0.03 eV/Å unless a doubt says otherwise, by our optimiser, in which a learned potential only chooses the next point. Each energy is then a single point with a search for lower electronic states, magnetic ones included. The values in HSE06-D3(BJ), rev-vdW-DF2 and RPBE are such single points on r²SCAN+rVV10's structures, and not those methods' own minima or saddles. RPBE has no dispersion term, so can put a state that dispersion binds, as it does a large adsorbed molecule, far too high.", "search": "Paths were searched with the potential PET-MAD (PET-MAD-S 1.6, learned from r²SCAN without spin), with D3(BJ) added. It relaxed 32 chains of images to 8 given ends, and found 30 paths, repeats included. 3 of the lowest paths were then tried in DFT. The record gives one that runs downhill from the gas if there is one, and otherwise the lowest, preferring those without side reactions. Each saddle has a negative curvature in DFT, and was followed down on both sides. A lower path, or another reaction altogether, may exist.", "zero_point_terms": "They are harmonic, from the vibrations of 6 atoms at and around the reacting bonds, with all the others held. Each is for r²SCAN+rVV10's own states, and needn't suit a method whose value is between others.", "warnings": "The optimiser's points go through the program's interface for dynamics, which can warn of a trajectory's energy whenever the search jumps to an unrelated structure. A real change of electronic state at a given structure shows against its single point, and is then listed as a doubt."}, "known_errors": ["This sort of step hasn't been checked against measurements. Where 17 of our saddles' energies from the gas were set against experiments, mostly for small molecules on silicon and metals, r²SCAN+rVV10 was off by 0.38 eV on average (70% of their mean size), and too low in 16. On the same structures the error was 0.30 eV (55%) in rev-vdW-DF2, 0.28 eV (51%) in RPBE.", "In 94 random steps of this kind, a second search with two to four times the tries found a path more than 0.1 eV lower, or one with no barrier, in 6, where barriers averaged 1.0 eV. Six slower ones hadn't ended, and neither search can find a mechanism that wasn't among its routes.", "On our structures, mostly of non-metals, VASP's single points repeated 133 of r²SCAN+rVV10's barriers to 0.008 eV on average (1% of their mean size), and 159 reaction energies to 0.012 eV (1%). A finer k-mesh moved such values by under 0.01 eV on average (under 1%), and by 0.17 eV at most.", "Energies are electronic ones, extrapolated to no smearing, with no zero-point, thermal or entropy terms and no spin–orbit coupling. They hold for this slab and coverage, and the slab's size wasn't varied for this case."], "reacting_bonds": {"site_and_mechanism": "the Sc adatom takes a top In atom's place, and pushes it out onto the surface"}, "outcome": "Two saddles were found on the path.", "values": [{"quantity": "barrier", "definition": "The energy of saddle 2 less that of the surface before the step. It's the path's largest rise from a minimum to a later saddle.", "eV": {"r²SCAN+rVV10": 0.25, "HSE06-D3(BJ)": 0.21, "rev-vdW-DF2": 0.25, "RPBE": 0.26}, "agreement": "The slab's 3 methods with dispersion span 0.04 eV, or 16% of r²SCAN+rVV10's value.", "zero_point_term_to_add_eV": {"r²SCAN+rVV10": -0.02}}, {"quantity": "reverse barrier", "definition": "The energy of saddle 2 less that of the path's end. It's the largest such rise on the way back from the path's end.", "eV": {"r²SCAN+rVV10": 1.92, "HSE06-D3(BJ)": 2.01, "rev-vdW-DF2": 1.92, "RPBE": 1.98}, "agreement": "The slab's 3 methods with dispersion span 0.09 eV, or 5% of r²SCAN+rVV10's value.", "zero_point_term_to_add_eV": {"r²SCAN+rVV10": -0.03}}, {"quantity": "reaction energy", "definition": "The energy of the path's end less that of the surface before the step. It's negative where the step releases energy. The product is the minimum in which this path ends, and may not be the lowest.", "eV": {"r²SCAN+rVV10": -1.67, "HSE06-D3(BJ)": -1.8, "rev-vdW-DF2": -1.67, "RPBE": -1.72}, "agreement": "The slab's 3 methods with dispersion agree on the sign, and span 0.13 eV, or 8% of r²SCAN+rVV10's value. RPBE, without dispersion, has the same sign as r²SCAN+rVV10.", "zero_point_term_to_add_eV": {"r²SCAN+rVV10": 0.01}}], "rate_constants": {"about": "log₁₀ of rates in s⁻¹ over one saddle at one site, by harmonic transition-state theory. Each takes its method's energies, and r²SCAN+rVV10's quantum vibrations of the atoms that the zero-point terms cover, with those under 50 cm⁻¹ raised to that. The spread is that of the methods with dispersion. It isn't the whole error, since tunnelling, other paths, anharmonic motion and the other atoms' entropy are left out. None is given where a barrier is too low for the theory, or from a molecule that the method binds by under 3kT. They haven't been checked against measurements, and aren't rates of growth or etching.", "tables": [{"of": "From the surface before the step over saddle 2.", "rates": [{"celsius": 400, "log10_per_second": {"r²SCAN+rVV10": 11.0, "HSE06-D3(BJ)": 11.3, "rev-vdW-DF2": 11.0, "RPBE": 11.0}, "spread_in_decades": 0.3}, {"celsius": 550, "log10_per_second": {"r²SCAN+rVV10": 11.4, "HSE06-D3(BJ)": 11.6, "rev-vdW-DF2": 11.3, "RPBE": 11.3}, "spread_in_decades": 0.3}, {"celsius": 700, "log10_per_second": {"r²SCAN+rVV10": 11.6, "HSE06-D3(BJ)": 11.8, "rev-vdW-DF2": 11.6, "RPBE": 11.6}, "spread_in_decades": 0.2}]}, {"of": "Backwards from the path's end over saddle 2.", "rates": [{"celsius": 400, "log10_per_second": {"r²SCAN+rVV10": -1.6, "HSE06-D3(BJ)": -2.2, "rev-vdW-DF2": -1.6, "RPBE": -2.0}, "spread_in_decades": 0.6}, {"celsius": 550, "log10_per_second": {"r²SCAN+rVV10": 1.0, "HSE06-D3(BJ)": 0.5, "rev-vdW-DF2": 1.0, "RPBE": 0.7}, "spread_in_decades": 0.5}, {"celsius": 700, "log10_per_second": {"r²SCAN+rVV10": 2.8, "HSE06-D3(BJ)": 2.4, "rev-vdW-DF2": 2.8, "RPBE": 2.6}, "spread_in_decades": 0.4}]}]}, "notes": ["HSE06-D3(BJ)'s values are less sure, since the program warned of the surface before the step, saddle 1, saddle 2 and the path's end (gap may close)."], "states": {"about": "All of these are r²SCAN+rVV10's, unless a key names another method. An atom's number is its place in the cell, and a bonded neighbour is any atom within about 1.3 times the sum of the covalent radii, which at a saddle can be a mere contact. Energies count from the surface before the step, with any arriving gas far away. An imaginary wavenumber is from DFT's curvature along a direction that the optimiser's model gave, so its size is a lower limit. Atoms' moments are Hirshfeld's. A slab's gap and edges are those of the whole thin slab at its k-points, surface states and underside included, so they aren't the material's own. Those points omit Γ, so they can overstate even the slab's gap, and serve only to compare states. The dipole is the whole cell's, and is positive where its positive end is on top.", "in_order": [{"state": "the surface before the step", "is": "a minimum", "energy_eV": 0.0, "bonded_neighbours_Å": {"In2": "N23 2.17, N22 2.20, N6 2.45", "Sc113": "N6 1.92, N5 2.05"}, "bader_charges_e": {"In2": 0.8, "Sc113": 1.55}, "moments_muB": {"cell": 0.93}, "gap_eV": {"r²SCAN+rVV10": 0.04, "HSE06-D3(BJ)": 0.13}, "band_edges_from_the_vacuum_eV": {"HSE06-D3(BJ)": {"highest_filled": -3.37, "lowest_empty": -3.24}}, "dipole_e_Å": 1.2}, {"state": "the path's start", "is": "a minimum", "energy_eV": 0.0}, {"state": "saddle 1", "is": "a saddle", "energy_eV": 0.19, "imaginary_wavenumber_per_cm": 46, "bonded_neighbours_Å": {"In2": "N23 2.22, N22 2.31, N14 2.50, Sc113 2.93", "Sc113": "N6 1.86, N5 2.13, In2 2.93"}, "bader_charges_e": {"In2": 0.64, "Sc113": 1.68}, "moments_muB": {"cell": 0.98}, "gap_eV": {"r²SCAN+rVV10": 0.06, "HSE06-D3(BJ)": 0.15}, "dipole_e_Å": 1.11, "other_bonds_since_the_reactants": "In2–N14 formed, and In2–N6 parted"}, {"state": "intermediate 1", "is": "a minimum", "energy_eV": -0.02, "other_bonds_since_the_reactants": "In2–N14 and N22–Sc113 formed, and In2–N6 and In2–N22 parted"}, {"state": "saddle 2", "is": "a saddle", "energy_eV": 0.25, "imaginary_wavenumber_per_cm": 100, "bonded_neighbours_Å": {"In2": "N14 2.16, N23 2.54, Sc113 2.97", "Sc113": "N6 1.87, N22 2.11, N5 2.77, In2 2.97"}, "bader_charges_e": {"In2": 0.55, "Sc113": 1.77}, "moments_muB": {"cell": 0.93}, "gap_eV": {"r²SCAN+rVV10": 0.04, "HSE06-D3(BJ)": 0.15}, "dipole_e_Å": 0.97, "other_bonds_since_the_reactants": "In2–N14 and N22–Sc113 formed, and In2–N6, In2–N22 and N5–Sc113 parted"}, {"state": "the path's end", "is": "a minimum", "energy_eV": -1.67, "bonded_neighbours_Å": {"In2": "N15 2.34, N14 2.43", "Sc113": "N6 1.92, N22 2.08, N23 2.10"}, "bader_charges_e": {"In2": 0.58, "Sc113": 1.84}, "moments_muB": {"cell": 0.97}, "gap_eV": {"r²SCAN+rVV10": 0.06, "HSE06-D3(BJ)": 0.15}, "dipole_e_Å": 0.87, "other_bonds_since_the_reactants": "In2–N14, In2–N15, N22–Sc113 and N23–Sc113 formed, and In2–N6, In2–N22, In2–N23 and N5–Sc113 parted"}]}, "structures": {"about": "Positions in Å of the reacting groups and the atoms that hold them, with the vacuum along +z. The slab is periodic in its plane, so two bonded atoms may be printed a cell apart. The minima and saddles are r²SCAN+rVV10's.", "the path's start": "In2 5.24 2.71 15.02; N5 2.02 4.96 15.01; N6 5.13 5.16 14.93; N14 5.29 -0.66 14.81; N15 8.84 -0.69 14.83; N22 3.60 2.13 13.69; N23 6.99 2.16 13.87; Sc113 3.70 4.85 16.18", "saddle 1": "In2 5.37 1.99 15.29; N5 2.03 4.87 14.97; N6 5.15 5.25 14.94; N14 5.32 -0.45 14.75; N15 8.86 -0.74 14.85; N22 3.60 2.17 13.81; N23 7.04 2.08 13.83; Sc113 3.85 4.40 15.97", "saddle 2": "In2 5.83 1.07 16.02; N5 1.98 4.84 14.86; N6 5.25 5.14 14.69; N14 5.39 -0.63 14.76; N15 8.83 -0.69 14.86; N22 3.58 2.23 13.85; N23 6.93 2.07 13.96; Sc113 4.41 3.57 15.26", "the path's end": "In2 7.16 -0.08 16.56; N5 1.79 5.02 14.82; N6 5.31 4.75 14.66; N14 5.46 -0.60 14.90; N15 8.69 -0.68 14.89; N22 3.60 2.15 13.83; N23 7.04 2.15 13.78; Sc113 5.32 2.83 14.78"}, "run_times": ["relaxations with the learned potential PET-MAD and D3(BJ), 5 runs (113 atoms): 86 to 200 s each on 8 vCPUs (AMD EPYC).", "r²SCAN+rVV10 relaxation in our DFT code, with the learned potential PET-MAD choosing the steps, 4 runs (113 atoms): 329 to 1,402 s each on 16 vCPUs (AMD EPYC, Intel Xeon).", "r²SCAN+rVV10 single point in our DFT code, with a search for lower electronic states, 9 runs (113 atoms): 260 to 892 s each on 16 vCPUs (AMD EPYC, Intel Xeon).", "search for the step's paths with the learned potential PET-MAD and D3(BJ) (113 atoms): 4,213 s on 16 vCPUs (AMD EPYC).", "r²SCAN+rVV10 search for saddles and their ends in our DFT code, with the learned potential PET-MAD choosing the steps (113 atoms): 3,091 s on 16 vCPUs (AMD EPYC).", "rev-vdW-DF2 single point in our DFT code, with a search for lower electronic states (113 atoms): 194 s on 16 vCPUs (AMD EPYC).", "RPBE single point in our DFT code, with a search for lower electronic states (113 atoms): 192 s on 16 vCPUs (Intel Xeon).", "HSE06-D3(BJ) single point in our DFT code, with a search for lower electronic states (113 atoms): 1,173 s on 32 vCPUs (AMD EPYC 9755).", "rev-vdW-DF2 single points on 3 structures in our DFT code, with a search for lower electronic states (113 atoms): 632 s on 16 vCPUs (Intel Xeon).", "RPBE single points on 3 structures in our DFT code, with a search for lower electronic states (113 atoms): 563 s on 16 vCPUs (AMD EPYC).", "HSE06-D3(BJ) single points on 3 structures in our DFT code, with a search for lower electronic states (113 atoms): 2,624 s on 32 vCPUs (AMD EPYC).", "r²SCAN+rVV10 force constants by finite differences in our DFT code, 4 runs (113 atoms): 2,069 to 5,961 s each on 16 vCPUs (AMD EPYC, AMD EPYC 9755, Intel Xeon)."]}